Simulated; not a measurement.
{"formula": "RbFe(SeO4)2", "space_group": "P321", "property": "phonon spectrum", "method": {"name": "harmonic phonons by finite displacements in r²SCAN+U", "program": "Our DFT code for the forces and phonopy 4.13 for the interpolation, with our own scripts for the force constants and sums", "known_error": "In our tests of r²SCAN, 11 of 136 crystals with a measured structure had an imaginary mode, and in 7 crystals whose lowest mode was at 20i to 73i cm⁻¹, VASP's lay within 9 cm⁻¹ of it."}, "notes": ["The force constants are from frozen waves at 4 distinct wavevectors, on a superlattice that is at least 10 Å across.", "The LO–TO splitting is from Born charges and ε∞ found by perturbation theory in our DFT code with PBEsol+U, on the crystal as relaxed in PBEsol+U, with a U of 3.5 eV on Fe, so the longitudinal modes and the highest frequency are less sure than the rest.", "The zone's boundary is listed only where a wave doubles the cell.", "The dispersion's lines are in the reciprocal axes of the conventional cell, and run from Γ up to the wave that doubles the primitive cell. A point with * is interpolated, which is least sure for the lowest branches, and can make a real mode imaginary. At ζ = 0 the longitudinal modes have their shift for that direction. A mode with * that lies below the lowest calculated one may be the interpolation's own error.", "A negative frequency is an imaginary one.", "The remaining notes are on the crystal's structure and ground state.", "A real form can lie above another if it is made at high pressure or temperature. DFT can also misrank two forms, as r²SCAN puts rutile above anatase, and hcp Co above bcc.", "In our tests on oxides, the gap in r²SCAN with a U missed measured ones by 0.5 eV on average, and was about as often too wide as too narrow.", "r²SCAN+U can choose the wrong magnetic order, or give one to a crystal that really has none."], "caution": "Some of these results are doubtful; see the notes after them.", "structure": {"cell": {"a": 5.11, "c": 8.518}, "sites": [["Rb", "1a", 0, 0, 0], ["Fe", "1b", 0, 0, 0.5], ["Se", "2d", "1/3", "2/3", 0.2847], ["O", "2d", "1/3", "2/3", 0.095], ["O", "6g", 0.0699, 0.7384, 0.3478]], "relaxed_in": "r²SCAN+U (U = 2.5 eV on Fe)", "starting_structure": "a calculated one from the Materials Project"}, "values": {"has_imaginary_modes": true, "most_imaginary_frequency_cm-1": -64, "most_imaginary_at": "A", "highest_frequency_cm-1": 970, "optical_frequencies_at_gamma_cm-1": [-64, -64, 69, 72, 72, 118, 118, 161, 174, 175, 175, 218, 218, 229, 307, 307, 325, 337, 337, 368, 401, 413, 413, 435, 435, 801, 801, 833, 833, 870, 897, 925, 970], "frequencies_at_zone_boundary_cm-1": {"A": [-64, -64, 36, 40, 40, 55, 55, 80, 117, 117, 164, 175, 177, 177, 218, 218, 229, 307, 307, 325, 337, 337, 401, 413, 413, 413, 435, 435, 801, 801, 833, 833, 891, 896, 969, 969], "M": [-28, 31, 39, 63, 77, 77, 86, 109, 140, 149, 153, 173, 195, 195, 209, 210, 230, 290, 305, 314, 331, 339, 374, 376, 424, 438, 446, 456, 813, 824, 842, 862, 871, 928, 936, 956], "L": [-19, 44, 46, 57, 64, 79, 81, 117, 142, 150, 151, 172, 190, 197, 205, 211, 229, 288, 306, 315, 337, 338, 372, 375, 423, 436, 444, 459, 813, 824, 843, 864, 869, 930, 932, 957]}, "dispersion_cm-1": {"(ζ, 0, 0)": {"ζ = 0": [-64, -63, 0, 0, 0, 69, 72, 73, 118, 126, 161, 174, 175, 176, 218, 229, 265, 307, 319, 325, 337, 343, 369, 401, 413, 434, 435, 435, 801, 814, 833, 870, 897, 917, 925, 970], "ζ = 1/4*": [-43, 22, 35, 56, 60, 71, 78, 87, 115, 128, 156, 166, 183, 195, 218, 223, 262, 294, 306, 319, 327, 342, 364, 391, 421, 438, 442, 449, 810, 816, 839, 866, 879, 926, 931, 963], "ζ = 1/2": [-28, 31, 39, 63, 77, 77, 86, 109, 140, 149, 153, 173, 195, 195, 209, 210, 230, 290, 305, 314, 331, 339, 374, 376, 424, 438, 446, 456, 813, 824, 842, 862, 871, 928, 936, 956]}, "(ζ, ζ, 0)": {"ζ = 0": [-64, -63, 0, 0, 0, 69, 72, 73, 118, 126, 161, 174, 175, 176, 218, 229, 265, 307, 319, 325, 337, 343, 369, 401, 413, 434, 435, 435, 801, 814, 833, 870, 897, 917, 925, 970], "ζ = 1/3*": [-13, 64, 64, 67, 78, 78, 122, 122, 131, 137, 153, 153, 188, 188, 208, 211, 266, 266, 308, 314, 314, 346, 372, 372, 430, 445, 448, 448, 823, 823, 838, 866, 866, 932, 932, 952], "ζ = 1/2": [-28, 31, 39, 63, 77, 77, 86, 109, 140, 149, 153, 173, 195, 195, 209, 210, 230, 290, 305, 314, 331, 339, 374, 376, 424, 438, 446, 456, 813, 824, 842, 862, 871, 928, 936, 956]}, "(0, 0, ζ)": {"ζ = 0": [-64, -64, 0, 0, 0, 72, 72, 92, 118, 118, 163, 174, 175, 175, 218, 218, 229, 307, 307, 325, 337, 337, 401, 405, 413, 413, 435, 435, 801, 801, 833, 833, 889, 897, 965, 970], "ζ = 1/4*": [-66, -63, 23, 24, 24, 63, 70, 87, 115, 120, 163, 173, 175, 178, 216, 220, 229, 306, 308, 325, 337, 337, 400, 410, 413, 414, 435, 435, 801, 801, 833, 833, 890, 897, 966, 970], "ζ = 1/2": [-64, -64, 36, 40, 40, 55, 55, 80, 117, 117, 164, 175, 177, 177, 218, 218, 229, 307, 307, 325, 337, 337, 401, 413, 413, 413, 435, 435, 801, 801, 833, 833, 891, 896, 969, 969]}}, "density_of_states": {"bin_width_cm-1": 50, "percent_of_modes": [5, 13, 8, 11, 7, 4, 12, 6, 9, 2, 0, 0, 0, 0, 0, 0, 8, 6, 5, 3], "percent_imaginary": 2.1}, "mean_frequency_cm-1": null, "zero_point_energy_meV_per_atom": null, "vibrational_entropy_J_per_K_mol_atoms": null, "isochoric_heat_capacity_J_per_K_mol_atoms": null}, "ground_state": {"method": "r²SCAN+U", "program": "our DFT code", "energy_above_hull_meV_per_atom": 48, "magnetic_order": "ferromagnetic", "kind_of_order_is_decided_in_this_method": false}, "notes_on_the_results": {"notes": ["There are imaginary modes at 4 of the 4 wavevectors that were calculated. The lowest calculated mode is 64i cm⁻¹ at A. It has 83% of its kinetic energy on O and 14% on Se. O moves furthest. So the crystal would distort at 0 K, unless zero-point motion prevents it. Heat can make such a structure stable, which harmonic phonons can't show.", "The optical frequencies at Γ are without the shift of the longitudinal modes, which takes none above the highest.", "The sums over the modes don't count as values, since they need every mode to be real. With every imaginary mode, which is 2.1% of all, taken as a real one of the same size, the sums over the zone give a mean frequency of 368 cm⁻¹, a zero-point energy of 68.5 meV per atom, and at 298 K an entropy of 24.9 and a heat capacity of 18.7 J/(K·mol of atoms). The lowest gap in the spectrum runs from 346 to 363 cm⁻¹.", "The forces are those of its calculated ferromagnetic order at 0 K.", "The remaining notes are on the crystal's structure and ground state.", "The crystal lies 48 meV per atom above another structure of this formula, one from Alexandria in space group R-3.", "The magnetic order is undecided, since the lowest states are too close to rank with confidence."]}, "run_times": {"this_property": ["Our DFT code, r²SCAN+U single point (12 atoms, 144 k-points, spin-polarised): 30 s on 4 vCPUs (AMD EPYC).", "Our DFT code, r²SCAN+U single point, 57 runs (spin-polarised): from 14 s (12 atoms, 144 k-points) to 48 s (24 atoms, 72 k-points) on 16 vCPUs (AMD EPYC), summing to 31 min.", "Our DFT code, PBEsol+U single point, 2 runs (12 atoms, spin-polarised): 13 s (75 k-points) and 24 s (243 k-points) on 4 vCPUs (AMD EPYC).", "Our DFT code, PBEsol+U relaxation (12 atoms, 75 k-points, spin-polarised, 8 steps): 31 s on 4 vCPUs (AMD EPYC).", "Our DFT code, PBEsol+U single point with band energies (12 atoms, 243 k-points, bands at 65 k-points, spin-polarised): 13 s on 16 vCPUs (AMD EPYC).", "Our DFT code, PBEsol+U single point with band energies (12 atoms, 243 k-points, bands at 42 k-points, spin-polarised): 33 s on 4 vCPUs (AMD EPYC).", "Our DFT code, PBEsol+U DFPT permittivity and Born charges with their ground state (12 atoms, 108 k-points, further k-points of its own for the field's response, spin-polarised): 24 s on 16 vCPUs (AMD EPYC).", "phonopy, phonon spectrum and thermal properties from given force constants (12 atoms): 3 s on 4 vCPUs (AMD EPYC).", "phonopy, phonon density of states from given force constants (12 atoms): 2 s on 4 vCPUs (AMD EPYC).", "phonopy, phonon dispersion from given force constants (12 atoms): 1 s on 4 vCPUs (AMD EPYC).", "Together these used 8.6 vCPU-hours."]}}